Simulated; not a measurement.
{"formula": "Hf4Cr2In5", "space_group": "P2/m", "property": "magnetic ground state among collinear orders", "method": {"name": "r²SCAN", "program": "dft", "known_error": "On metals of V to Ni other than oxides and halides in our tests, it told rightly whether a magnet has a net moment or is an antiferromagnet in 82 of 96, made strong magnets' net moments 14% too large on average, and gave moments to 13 of 22 that have no magnetic order. Its competing phases and elements may have used any of our builds. Put on one zero, their energies agreed within 0.13 meV per atom in nine of ten, but about one magnetic run in fifty ended in another state."}, "notes": ["The moments are spins alone, and a site's is that within a sphere whose radius is about 0.4 of its atom's shortest bond.", "A label such as Hf1 counts that element's sites, in the structure's order.", "The values with spin–orbit coupling rest on a further run, with no atom moved and the spins started along c. All the others leave it out.", "Moments that are too large can reverse the polarisation's sign, as they do in iron.", "r²SCAN puts the magnetic metals Cr, Fe and Co too low in energy beside many of their compounds, so one that has been made can seem unstable, most of all where that element is among its competing phases.", "In our tests r²SCAN made most magnetic metals' net moments too large, a few by over half. A weak moment can be several times too large, and even a large one may not be real."], "caution": "Some of these results are doubtful; see the notes after them.", "structure": {"cell": {"a": 7.624, "b": 3.202, "c": 9.419, "beta": 94.31}, "sites": [["Hf", "2m", 0.2788, 0, 0.5633], ["Hf", "2m", 0.3142, 0, 0.1388], ["Cr", "2n", 0.425, 0.5, 0.3634], ["In", "1b", 0, 0.5, 0], ["In", "2n", 0.0477, 0.5, 0.3264], ["In", "2n", 0.3425, 0.5, 0.8562]], "relaxed_in": "r²SCAN", "starting_structure": "a calculated one from the Alexandria database"}, "values": {"magnetic_order": "ferromagnetic", "kind_of_order_is_decided_in_this_method": true, "net_moment_μB_per_formula_unit": 4.95, "magnetisation_T": 0.25, "site_moments_μB": {"Hf1": -0.11, "Hf2": -0.12, "Cr": 2.68}, "spin_polarisation_at_fermi_level_percent": -8, "with_spin_orbit": {"sizes_of_spin_moments_μB": {"Cr": 2.67}, "net_spin_moment_μB_per_formula_unit": 4.85}, "without_it_on_the_same_k_points": {"sizes_of_spin_moments_μB": {"Cr": 2.67}, "net_spin_moment_μB_per_formula_unit": 4.84}, "list_of_orders": [{"order": "spins opposed in all of the Cr–Cr pairs at 2.37 Å, none at 3.20 Å and all at 7.23 Å", "energy_meV_per_magnetic_atom": -171}, {"order": "spins opposed in all of the Cr–Cr pairs at 2.37 Å, none at 3.20 Å and none at 7.23 Å", "energy_meV_per_magnetic_atom": -164}, {"order": "spins opposed in all of the Cr–Cr pairs at 2.37 Å, all at 3.20 Å and none at 7.23 Å", "energy_meV_per_magnetic_atom": -150}, {"order": "parallel spins", "energy_meV_per_magnetic_atom": 0}]}, "ground_state": {"method": "r²SCAN", "program": "dft", "energy_above_hull_meV_per_atom": 88}, "notes_on_the_results": {"notes": ["By their coarse meshes of k-points, the list's energies can be several meV off.", "The polarisation is averaged over about 0.1 eV, and is negative since it favours the minority spin.", "This is the lowest state found from 22 collinear starts. The list's distances and energies, per Cr, are from rougher runs with fewer k-points, on one structure from earlier in the search, far from the final one. With the two compared states relaxed and with the full k-points, the best other state (spins opposed in none of the pairs at 2.37 Å, none at 3.20 Å and all at 7.23 Å) lies 17.6 meV per Cr higher. The list leaves out further states, from +8.1 up."]}}